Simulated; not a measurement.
{"formula": "RbGdSiS4", "space_group": "Pnma", "property": "relaxed structure and formation energy", "method": {"name": "r²SCAN+rVV10", "program": "dft"}, "notes": ["A learned potential took the relaxation's first steps, and DFT finished it. No distortion of lower symmetry was looked for, except any that an order of spins or orbitals brings, so the crystal may be unstable against one.", "The hull is built from a list of measured and predicted phases of these elements, in the same method. Most of those were relaxed by a learned potential and then loosely by DFT, which in a few left the potential's cell as it was.", "A label such as S1 counts that element's sites, in the structure's order.", "The gap in r²SCAN+rVV10 is typically 20 to 30% too narrow, by our tests.", "r²SCAN+rVV10 can choose the wrong magnetic order, or give one to a crystal that really has none."], "caution": "Some of these results are doubtful; see the notes after them.", "structure": {"cell": {"a": 16.907, "b": 6.577, "c": 6.362}, "sites": [["Rb", "4c", 0.2181, 0.25, 0.0222], ["Gd", "4c", 0.4756, 0.25, 0.2073], ["Si", "4c", 0.4131, 0.25, 0.7091], ["S", "4c", 0.0332, 0.25, 0.8843], ["S", "4c", 0.3373, 0.25, 0.4483], ["S", "8d", 0.1053, 0.4983, 0.413]], "relaxed_in": "r²SCAN+rVV10", "before_relaxation": {"source": "a guess, made by putting other elements into another crystal's structure, and relaxing or resizing it with learned potentials", "space_group": "Pnma", "cell": {"a": 17.282, "b": 6.667, "c": 6.41}, "sites": [["Rb", "4c", 0.2182, 0.25, 0.0368], ["Gd", "4c", 0.4766, 0.25, 0.2056], ["Si", "4c", 0.4165, 0.25, 0.7065], ["S", "4c", 0.0335, 0.25, 0.8882], ["S", "4c", 0.3422, 0.25, 0.4475], ["S", "8d", 0.1021, 0.5021, 0.4101]]}}, "values": {"formation_energy_eV_per_atom": -1.648, "energy_above_hull_meV_per_atom": 8, "cohesive_energy_eV_per_atom": 4.83, "band_gap_eV": 2.78, "gap_is_direct": false, "least_direct_gap_eV": 2.8, "density_g_per_cm3": 3.75, "volume_Å3_per_atom": 25.27, "magnetic_order": "antiferromagnetic", "kind_of_order_is_decided_in_this_method": false, "net_moment_μB_per_formula_unit": 0.0, "dimensions_of_bonding": 3, "is_polar": false, "nearest_neighbours_Å": {"Si–S": 2.1, "Gd–S": 2.78, "Rb–S": 3.25}, "neighbours": {"Rb": "8 S at 3.25 to 3.53 Å [1 more S at 4.17 Å]", "Gd": "8 S (6 at 2.78 to 2.85 and 2 at 3.48 Å) and 2 Si at 3.34 and 3.36 Å [1 more S at 3.89 Å]", "Si": "4 S (1 at 2.10, 1 at 2.12 and 2 at 2.13 Å) [SiS₄ tetrahedron, angles 102 to 113°]", "S1": "1 Si at 2.12 Å, 3 Gd (1 at 2.78 and 2 at 3.48 Å) and 1 Rb at 3.25 Å", "S2": "1 Si at 2.10 Å, 1 Gd at 2.80 Å and 3 Rb (1 at 3.38 and 2 at 3.45 Å)", "S3": "1 Si at 2.13 Å, 2 Gd at 2.84 and 2.85 Å and 2 Rb at 3.48 and 3.53 Å"}, "shortest_distances_of_other_pairs_Å": {"Rb–Si": 3.85}, "lowest_mixture_of_other_formulas": [{"formula": "Rb2Si2S5", "space_group": "C2/c", "share_of_atoms": 0.643, "formation_energy_eV_per_atom": -1.181, "structure_is_by_analogy": true}, {"formula": "Gd2S3", "space_group": "Pnma", "share_of_atoms": 0.357, "formation_energy_eV_per_atom": -2.392, "structure_is_from": "the Materials Project"}], "energy_above_that_mixture_meV_per_atom": -35}, "measured": ["Measured on RbGdSiS4 (orthorhombic): density 3.696 g/cm³ (single crystal, calculated from X-ray cell)."], "notes_on_the_results": {"notes": ["The lowest orders that were compared lie within 1 meV per magnetic atom of each other, so in this method the crystal would order only below about 10 K, if at all, unless other pairs of spins couple more strongly.", "Through its 8 S, Gd shares edges with 4 Gd and 4 Si, and corners with 2 Gd. Through its 4 S, Si shares edges with 4 Gd. That count leaves out Rb.", "The formation energy is relative to bcc Rb, ferromagnetic hcp Gd, diamond Si and orthorhombic S₈.", "The crystal lies 8 meV per atom above another structure of this formula, one from our own calculations in space group P2_1. That structure has a formation energy of −1.657 eV per atom and 25.4 Å³ per atom, and is listed with 14 atoms in its primitive cell. On its own mesh of k-points, that structure's gap is 3.0 eV in r²SCAN+rVV10 (a full calculation may find another magnetic order, and a gap that differs by about 1 eV).", "The relaxed crystal is itself among the listed phases, one built by analogy with a form of RbLaSiS₄.", "The magnetic order is undecided, since the lowest states are too close to rank with confidence.", "The band gap is indirect, from Γ to the zone-boundary point k = (0, 0, 0.5). The least direct gap lies at Γ. Here k is in the reciprocal axes of the conventional cell."], "on_the_method": {"known_error": "On compounds with a large volume per atom in our tests, it missed measured formation enthalpies by 0.06 eV per atom and volumes by 1.7% on average. Its competing phases and elements may have used any of our builds. Put on one zero, their energies agreed within 0.13 meV per atom in nine of ten, but about one magnetic run in fifty ended in another state."}}, "run_times": {"relaxation_and_ground_state": ["The learned potential PET-OMat, first guess at the structure, which DFT may not use (28 atoms): 8 s on 4 vCPUs (Intel Xeon).", "r²SCAN+rVV10 single point, 22 runs (spin-polarised): from 9 s (28 atoms, 24 k-points, light settings) to 48 s (28 atoms, 60 k-points) on 16 vCPUs, summing to 9.1 min.", "r²SCAN+rVV10 relaxation (28 atoms, 18 k-points, spin-polarised, 6 steps): 48 s on 16 vCPUs (Intel Xeon).", "r²SCAN+rVV10 single point with band energies, 2 runs (28 atoms, 60 k-points, spin-polarised): 32 s (bands at 19 k-points) and 2.0 min (bands at 36 k-points) on 16 vCPUs.", "Together these used 3.3 vCPU-hours."]}}